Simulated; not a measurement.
{"formula": "Sr12Zn5In", "space_group": "Immm", "property": "orbital make-up of the electronic states", "method": {"name": "r²SCAN, with Löwdin's projections of the states", "program": "our DFT code", "known_error": "In our tests on 61 crystals, our DFT code and VASP agreed within 0.05 eV on a centre and 1 point on a share nine times in ten, but another choice of orbitals often changes a share by 10 to 60% of itself, and typically moves a centre by 0.1 eV, or by 0.3 for an early metal's d and 0.7 for a metal's p."}, "notes": ["Our DFT code projects the states on free atoms' orbitals, made orthogonal by Löwdin's method, and our own script averages over energy, so counts and shares are approximate.", "A shell's centre is the mean energy of the middle 80% of its filled states, over all its element's atoms, and its marks are the means around their 10% and 90% points. Its count includes its share of the bonds, so a formally empty shell has one too.", "In our tests against measurement (in arXiv:1505.05245 and arXiv:2007.11150), r²SCAN put the d states of Zn and Cd 1.6 to 3.2 eV too high.", "Energies are from the Fermi level, and states are counted down to −17 eV. A shell may have gaps between its marks, so its centre is a mean and needn't be a level. Weight in a distant band can pull a mark far out, and the centre too.", "Densities of states are of both spins, and are converged to about 5%, except beside narrow peaks and in dips. Those at the Fermi level are averaged over about 0.1 eV, so beside a steep edge they take in its tail.", "The rest of the states lies in shells that aren't named, such as most elements' outer s, or in no orbital, as between the atoms. Most metals' empty p shells aren't projected on, so their neighbours' counts and shares take in part of that weight.", "The empty d shell of Sr is projected on for the shares, and not for the counts.", "The d shell of Sr is wide enough to take in part of the neighbours' states, so its weight at the Fermi level can be too high.", "These states are calculated without spin–orbit coupling, which would split In 5p.", "The remaining notes are on the crystal's structure and ground state.", "r²SCAN can give a metal moments that are too large, or that the real one lacks, and can choose the wrong order."], "caution": "The crystal's structure or ground state is in some doubt; see the notes after the results.", "structure": {"cell": {"a": 10.62, "b": 11.222, "c": 11.609}, "sites": [["Sr", "8l", 0, 0.1839, 0.2452], ["Sr", "8m", 0.3097, 0, 0.3351], ["Sr", "8n", 0.2749, 0.1766, 0], ["Zn", "2a", 0, 0, 0], ["Zn", "4g", 0, 0.338, 0], ["Zn", "4j", 0.5, 0, 0.1093], ["In", "2c", 0.5, 0.5, 0]], "relaxed_in": "r²SCAN", "starting_structure": "a calculated one from the Alexandria database"}, "values": {"filled_shells": {"Zn 3d": {"electrons_per_atom": 10.0, "centre_eV": -7.21, "lower_mark_eV": -7.5, "upper_mark_eV": -7.0}, "In 5s": {"electrons_per_atom": 1.7, "centre_eV": -4.8, "lower_mark_eV": -5.2, "upper_mark_eV": -2.5}, "In 5p": {"electrons_per_atom": 3.8, "centre_eV": -0.77, "lower_mark_eV": -1.9, "upper_mark_eV": -0.2}}, "states_at_the_fermi_level_per_eV_per_atom": 0.69, "mean_states_per_eV_per_atom_in_ranges_from_the_fermi_level": {"−1.5 to 0 eV": 0.68, "−0.3 to 0 eV": 0.88, "0 to 0.3 eV": 0.75, "0 to 1.5 eV": 0.86}, "shares_at_the_fermi_level_percent": {"Sr 4d": 61, "In 5p": 9, "the rest": 29}, "states_at_the_fermi_level_per_eV_per_atom_of_its_element": {"Sr 4d": 0.63, "Zn 3d": 0.004, "In 5s": 0.018, "In 5p": 1.16}}, "ground_state": {"method": "r²SCAN", "program": "our DFT code", "energy_above_hull_meV_per_atom": 26, "magnetic_order": "ferromagnetic", "kind_of_order_is_decided_in_this_method": false}, "notes_on_the_results": {"notes": ["Within 1.5 eV of the Fermi level the density of states, per eV and atom and averaged over about 0.1 eV, is highest (1.19) at +0.65 eV. Within 1.5 eV of the Fermi level it is lowest (0.32) at the lower end of that range.", "The remaining notes are on the crystal's structure and ground state.", "The magnetic order is undecided, since the lowest states are too close to rank with confidence."]}, "run_times": {"this_property": ["Our DFT code, r²SCAN single point with density of states, 2 runs (18 atoms, 5×5×5 k-mesh, 9×9×9 k-mesh for the density of states, spin-polarised): 20 to 22 min each on 16 vCPUs (Intel Xeon).", "Of these, the runs added for the analysis of the shells (methods run: r²SCAN) used 5.2 vCPU-hours.", "Of these, the runs added for the analysis of the Fermi level (methods run: r²SCAN) used 5.8 vCPU-hours.", "A calculation may also rest on runs that weren't added for it."]}}